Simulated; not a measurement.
{"formula": "CeO2", "space_group": "Fm-3m", "property": "a dopant's or impurity's charge states, levels and formation energy", "of": {"defect": "interstitial Co"}, "series": ["Guests between the atoms in CeO2 (Fm-3m)", "Co between the atoms in different crystals"], "results": {"r²SCAN": {"method": {"name": "r²SCAN supercell at one k-point, searched from several starting structures in PBEsol, corrected for its size, and set against HSE06's band edges, with the energies of the states that are stable or nearly so from a larger supercell of 117 atoms", "program": "VASP 6.6.1 for the supercells and the alignment of the band edges, and our DFT code for the host's permittivities, gap in HSE06 and competing phases, with our own scripts for the search, the relaxations and the size correction", "known_error": "As it's run here, against 10 measured levels of interstitials (all in Si or Ge), this method was 0.08 eV off on average, or 7% of the gap (18% at worst), where guessing mid-gap is 27% off. Any that it didn't find in the gap (2) count as at its edge. That passed our mark. The tests of the method as it's run here weren't blind: the calculation, and our rules for which values count, were refined after results on those cases had been seen, though nothing was fitted to them. Formation energies were checked only for 8 interstitial 3d metals in Si, and were 0.43 eV (16%) from measured ones on average, and mostly too low.", "formation_energies": "They are VASP's, all lowered by 0.09 eV, which is our DFT code's difference from it on single points at a charge of +2, each with its own elements. That is because VASP's PAW files here are lighter. At a charge of +5 the shifted energy still lies about 0.22 eV above our DFT code's."}, "values": {"host_band_gap_in_HSE06_eV": 3.63, "stable_charges": [5, 4, 2, 1, 0], "further_charges_may_be_stable": true, "transition_levels": [{"charges": "+5/+4", "above_valence_band_eV": 0.0, "below_conduction_band_eV": 3.62}, {"charges": "+4/+2", "above_valence_band_eV": 0.79, "below_conduction_band_eV": 2.84}, {"charges": "+2/+1", "above_valence_band_eV": 2.68, "below_conduction_band_eV": 0.95}, {"charges": "+1/0", "above_valence_band_eV": null, "below_conduction_band_eV": null}], "formation_energy_with_fermi_level_at_valence_band_top_eV": {"+5": -4.74, "+4": -4.74, "+3": -3.91, "+2": -3.16, "+1": -0.47, "0": null}, "formation_energy_with_fermi_level_in_mid_gap_eV": 0.47, "growth_for_these_energies": {"favours_the_defect": "most", "chemical_potentials_from_elements_at_0_K_eV": {"Co": 0.0}, "in_equilibrium_with": ["elemental Co"]}, "unpaired_electrons": {"+5": null, "+4": 1, "+2": 3, "+1": 2}}, "bader_charges": {"method": "Bader's partition of r²SCAN's density in our DFT code, on VASP's structures and spins, in units of e. They are usually much smaller than formal charges.", "by_the_cell's_charge": {"+5": {"guest": 1.48, "nearest_neighbours": [{"element": "O", "count": 7, "mean_charge": -1.01, "in_the_perfect_crystal": -1.2}]}, "+4": {"guest": 1.49, "nearest_neighbours": [{"element": "O", "count": 6, "mean_charge": -1.07, "in_the_perfect_crystal": -1.2}]}, "+2": {"guest": 1.22, "nearest_neighbours": [{"element": "O", "count": 8, "mean_charge": -1.19, "in_the_perfect_crystal": -1.2}]}, "+1": {"guest": 1.03, "nearest_neighbours": [{"element": "O", "count": 6, "mean_charge": -1.21, "in_the_perfect_crystal": -1.2}]}}}, "second_code": {"method": "Our DFT code repeated the stable states in r²SCAN as single points on VASP's structures and spins, with its own PAW files and its own energies of the elements. It then searched each for a lower electronic state, with the spin free and the atoms held. The structures, the band edges, any change in a larger supercell and any hydrogen-like estimate are taken from the first calculation, so those aren't checked.", "levels_above_valence_band": {"(+5/+4)": {"VASP_eV": 0.0, "dft_eV": 0.04, "difference_as_percent_of_the_gap": 1.1}, "(+4/+2)": {"VASP_eV": 0.79, "dft_eV": 0.88, "difference_as_percent_of_the_gap": 2.6}, "(+2/+1)": {"VASP_eV": 2.68, "dft_eV": 2.76, "difference_as_percent_of_the_gap": 2.0}}, "formation_energy_from_the_elements_in_mid_gap": {"VASP_eV": 0.56, "dft_eV": 0.47, "difference_as_percent": -15.7}, "search_by_charge": {"+5": "It found no state more than 0.05 eV lower.", "+4": "It found no state more than 0.05 eV lower.", "+2": "It found no state more than 0.05 eV lower.", "+1": "It found no state more than 0.05 eV lower."}}, "g0w0": {"method": "Our DFT code ran G₀W₀ from r²SCAN, without spin–orbit coupling, on the host's own cell, with a k-mesh of 4×4×4, and on the defect's closed shells, with the supercell's 60 sites and one k-point. A closed shell's quasiparticle gives the level with the atoms held, and our own code corrects that for the cell's size, taking its charge as a point. VASP's energy of the relaxation that follows is added where an electron leaves, and subtracted where one arrives. A level that takes several electrons at once is the mean of its steps. These levels weren't converged in the cell's size or checked against measurements, and a d or f level can depend strongly on the functional from which G₀W₀ starts.", "host's_gap_eV": 3.35, "levels": {"(+5/+4)": {"r²SCAN's_level_as_percent_of_HSE06's_gap": 0, "G₀W₀'s_level_above_its_valence_band_eV": -0.09, "as_percent_of_its_gap": -3, "steps": [{"from_charge": 5, "to_charge": 4, "G₀W₀'s_level_with_the_atoms_held_eV": 0.93, "r²SCAN's_relaxation_energy_eV": 0.91, "change_in_a_larger_supercell_eV": -0.11}]}}}}, "HSE06": {"method": {"name": "HSE06 supercell at one k-point, with the atoms relaxed from where r²SCAN left them after a search in PBEsol, and also from where the other hybrid did, and corrected for its size, with r²SCAN's changes of energy in a larger supercell of 117 atoms", "program": "Our DFT code, after the semilocal runs in VASP 6.6.1, with our own scripts for the search, the relaxations and the size correction", "known_error": "As it's run here, against 9 measured levels of interstitials (all in Si or Ge), this method was 0.13 eV off on average, or 12% of the gap (28% at worst), where guessing mid-gap is 26% off. Any that it didn't find in the gap (2) count as at its edge. That missed our pass mark, since it lacked over a fifth of the levels. It gave no value for 1 more. The tests of the method as it's run here weren't blind: the calculation, and our rules for which values count, were refined after results on those cases had been seen, though nothing was fitted to them."}, "values": {"host_band_gap_eV": 3.63, "stable_charges": [4, 2, 1, 0], "further_charges_may_be_stable": true, "transition_levels": [{"charges": "+4/+2", "above_valence_band_eV": 0.71, "below_conduction_band_eV": 2.92}, {"charges": "+2/+1", "above_valence_band_eV": 3.19, "below_conduction_band_eV": 0.44}, {"charges": "+1/0", "above_valence_band_eV": null, "below_conduction_band_eV": null}]}}, "DD-RSH-CAM": {"method": {"name": "DD-RSH-CAM supercell at one k-point, with the atoms relaxed from where r²SCAN left them after a search in PBEsol, and also from where the other hybrid did, and corrected for its size, with r²SCAN's changes of energy in a larger supercell of 117 atoms", "program": "Our DFT code, after the semilocal runs in VASP 6.6.1, with our own scripts for the search, the relaxations and the size correction", "known_error": "As it's run here, against 9 measured levels of interstitials (all in Si or Ge), this method was 0.23 eV off on average, or 20% of the gap (54% at worst), and mostly too high, where guessing mid-gap is 26% off. Any that it didn't find in the gap (2) count as at its edge. That missed our pass mark, since it lacked over a fifth of the levels. It gave no value for 1 more. The tests of the method as it's run here weren't blind: the calculation, and our rules for which values count, were refined after results on those cases had been seen, though nothing was fitted to them."}, "values": {"host_band_gap_eV": 5.13, "stable_charges": [5, 4, 2, 1, 0], "further_charges_may_be_stable": true, "transition_levels": [{"charges": "+5/+4", "above_valence_band_eV": 0.61, "below_conduction_band_eV": 4.52}, {"charges": "+4/+2", "above_valence_band_eV": 0.89, "below_conduction_band_eV": 4.25}, {"charges": "+2/+1", "above_valence_band_eV": 4.31, "below_conduction_band_eV": 0.83}, {"charges": "+1/0", "above_valence_band_eV": null, "below_conduction_band_eV": null}], "capture_of_a_carrier": {"charge_before": 1, "captures": "hole", "zero_phonon_line_eV": 4.31, "relaxation_energy_eV": 0.83, "mean_phonon_energy_meV": 60, "huang_rhys_factor": 13.9, "classical_barrier_to_nonradiative_capture_eV": 3.67, "emission_peak_if_radiative_eV": 3.48, "emission_width_at_300_K_eV": 0.58}}}}, "formation_energy_from_the_elements_in_mid_gap": {"about": "The guest comes from its element at 0 K, and any atom that it replaces returns to its own, so no compound limits their chemical potentials. The Fermi level is in the middle of HSE06's gap, and each method has its own lowest charge there. The elements have r²SCAN's structures and magnetic orders in each method, but for weak moments and moves worth under 0.05 eV, and any change that r²SCAN found in a larger supercell is added in each. Unless it's noted otherwise, the r²SCAN and rev-vdW-DF2 values are VASP's, shifted by our DFT code's difference from it on single points in r²SCAN. The HSE06 value comes from the same code and supercells as its levels, with no dispersion forces. The rev-vdW-DF2 value comes from single points in VASP on r²SCAN's structures and spins, at each charge within 0.5 eV of the lowest in r²SCAN. HSE06's and rev-vdW-DF2's formation energies haven't been checked against measurements. HSE06's value rests on elemental Co, and a hybrid is poorly suited to a magnetic metal.", "r²SCAN": {"program": "VASP, shifted towards our DFT code", "charge": 2, "energy_eV": 0.47}, "HSE06": {"program": "our DFT code", "charge": 2, "energy_eV": -0.65, "by_charge_with_fermi_level_at_valence_band_top_eV": {"+4": -5.69, "+2": -4.28, "+1": -1.09}}, "rev-vdW-DF2": {"program": "VASP, shifted towards our DFT code", "charge": 2, "energy_eV": 1.25}, "agreement": {"on_the_sign": "they disagree", "spread_eV": 1.9, "spread_as_percent_of_the_mean_size": 241}}, "explaining_quantities": {"about": "These are for the first supercell, and the charges that came out stable, except those whose energy is only an estimate. Each functional relaxes from the last one's structure, and stops once it's predicted to gain under 8 meV more (16 in r²SCAN, after its first step), so distances may be a few hundredths of an Å off its own minimum, or still the last one's. One k-point can split bonds that should be equal, by as much as 6% for a soft centre in a narrow gap, and so a splitting of that size doesn't show a real distortion. A guest's move off its site may be false too. Orbitals are Kohn–Sham ones at the supercell's one k-point, which misses the band edges, and count from that functional's own valence-band top with no correction for the cell's charge, so they aren't transition levels. The nearest atoms needn't all be bonded.", "host_band_edges_on_r²SCAN's_structure_with_the_mean_potentials_aligned": {"r²SCAN": {"valence_band_top_eV": 0.0, "conduction_band_bottom_eV": 2.16}, "HSE06": {"valence_band_top_eV": -0.56, "conduction_band_bottom_eV": 3.07}}, "host_static_permittivity_in_r²SCAN_principal_values": [28.2, 28.2, 28.2], "r²SCAN": {"moments_and_shares": "within VASP's atomic spheres", "by_charge": {"+5": {"is_settled": false, "nearest_atoms_Å": {"O": [1.9, 1.95, 1.96, 1.98, 2.0, 2.0, 2.02]}, "largest_move_of_a_host_atom_Å": 0.54, "the_cell's_moment_μB": 0, "highest_filled_orbital": {"eV": -0.1, "percent_on_the_guest": 0}, "lowest_empty_orbital": {"eV": 0.79, "percent_on_the_guest": 44}}, "+4": {"nearest_atoms_Å": {"O": [1.87, 1.87, 1.93, 1.93, 1.94, 1.94]}, "largest_move_of_a_host_atom_Å": 0.71, "the_cell's_moment_μB": 1, "moment_on_the_guest_μB": 0.79, "highest_filled_orbital": {"eV": -0.04, "percent_on_the_guest": 1}, "lowest_empty_orbital": {"eV": 1.06, "percent_on_the_guest": 61}}, "+2": {"nearest_atoms_Å": {"O": [2.24, 2.24, 2.25, 2.25, 2.25, 2.25, 2.25, 2.25]}, "largest_move_of_a_host_atom_Å": 0.13, "the_cell's_moment_μB": 3, "moment_on_the_guest_μB": 2.51, "highest_filled_orbital": {"eV": -0.07, "percent_on_the_guest": 22}, "lowest_empty_orbital": {"eV": 2.17, "percent_on_the_guest": 0}}, "+1": {"nearest_atoms_Å": {"O": [2.1, 2.1, 2.15, 2.15, 2.2, 2.27]}, "largest_move_of_a_host_atom_Å": 0.32, "the_cell's_moment_μB": 2, "moment_on_the_guest_μB": 2.16, "highest_filled_orbital": {"eV": 2.02, "percent_on_the_guest": 51}, "lowest_empty_orbital": {"eV": 2.2, "percent_on_the_guest": 0}}}}, "HSE06": {"moments_and_shares": "Hirshfeld's and Voronoi's, in our DFT code", "by_charge": {"+4": {"nearest_atoms_Å": {"O": [1.85, 1.85, 1.9, 1.9, 1.93, 1.93]}, "largest_move_of_a_host_atom_Å": 0.75, "the_cell's_moment_μB": 1, "moment_on_the_guest_μB": 1.0, "highest_filled_orbital": {"eV": -0.04, "percent_on_the_guest": 2}, "lowest_empty_orbital": {"eV": 2.77, "percent_on_the_guest": 60}}, "+2": {"nearest_atoms_Å": {"O": [2.25, 2.25, 2.25, 2.25, 2.26, 2.26, 2.26, 2.26]}, "largest_move_of_a_host_atom_Å": 0.13, "the_cell's_moment_μB": 3, "moment_on_the_guest_μB": 2.58, "highest_filled_orbital": {"eV": -0.07, "percent_on_the_guest": 1}, "lowest_empty_orbital": {"eV": 3.69, "percent_on_the_guest": 0}}, "+1": {"nearest_atoms_Å": {"O": [2.15, 2.15, 2.18, 2.19, 2.23, 2.27], "Ce": [2.64]}, "largest_move_of_a_host_atom_Å": 0.29, "the_cell's_moment_μB": 2, "moment_on_the_guest_μB": 1.94, "highest_filled_orbital": {"eV": 1.97, "percent_on_the_guest": 74}, "lowest_empty_orbital": {"eV": 3.7, "percent_on_the_guest": 0}}}}, "DD-RSH-CAM": {"moments_and_shares": "Hirshfeld's and Voronoi's, in our DFT code", "by_charge": {"+5": {"nearest_atoms_Å": {"O": [1.89, 1.9, 1.9, 1.93, 2.13, 2.33]}, "largest_move_of_a_host_atom_Å": 0.76, "the_cell's_moment_μB": 6, "moment_on_the_guest_μB": 3.24, "highest_filled_orbital": {"eV": -0.11, "percent_on_the_guest": 0}, "lowest_empty_orbital": {"eV": 2.93, "percent_on_the_guest": 3}}, "+4": {"nearest_atoms_Å": {"O": [2.04, 2.04, 2.1, 2.1, 2.3, 2.31, 2.43, 2.45]}, "largest_move_of_a_host_atom_Å": 0.39, "the_cell's_moment_μB": 5, "moment_on_the_guest_μB": 2.72, "highest_filled_orbital": {"eV": -0.13, "percent_on_the_guest": 0}, "lowest_empty_orbital": {"eV": 3.01, "percent_on_the_guest": 1}}, "+2": {"nearest_atoms_Å": {"O": [2.26, 2.26, 2.26, 2.26, 2.26, 2.26, 2.27, 2.27]}, "largest_move_of_a_host_atom_Å": 0.14, "the_cell's_moment_μB": 3, "moment_on_the_guest_μB": 2.72, "highest_filled_orbital": {"eV": -0.06, "percent_on_the_guest": 1}, "lowest_empty_orbital": {"eV": 5.15, "percent_on_the_guest": 0}}, "+1": {"nearest_atoms_Å": {"O": [2.2, 2.21, 2.21, 2.21, 2.24, 2.24, 2.66, 2.66], "Ce": [2.67]}, "largest_move_of_a_host_atom_Å": 0.27, "the_cell's_moment_μB": 2, "moment_on_the_guest_μB": 1.99, "highest_filled_orbital": {"eV": 1.76, "percent_on_the_guest": 77}, "lowest_empty_orbital": {"eV": 5.18, "percent_on_the_guest": 0}}}}}, "structure": {"host": {"relaxed_in": "r²SCAN", "relaxed_by": "our DFT code", "cell": {"a": 5.438}, "sites": [["Ce", "4a", 0, 0, 0], ["O", "8c", 0.25, 0.25, 0.25]], "starting_structure": "a measured one from the Crystallography Open Database"}, "defect_in_r²SCAN": {"supercell_vectors_Å": [[-2.719, 5.438, 8.156], [8.156, 5.438, 2.719], [-8.156, 5.438, -2.719]], "the_16_nearest_atoms_from_the_guest_by_charge_Å": {"+5, not settled": [["O", 1.1, -1.1, -1.1], ["O", -1.26, -0.82, 1.25], ["O", 0.83, 1.26, 1.24], ["O", -1.25, 1.27, -0.86], ["O", 1.09, -1.1, 1.27], ["O", -1.26, -1.1, -1.1], ["O", 1.11, 1.27, -1.1], ["Ce", 2.77, 0.21, 0.18], ["Ce", -0.16, 0.18, -2.78], ["Ce", -0.16, -2.8, 0.17], ["O", -1.69, 1.72, 1.66], ["Ce", -3.01, 0.28, 0.22], ["Ce", -0.26, 0.27, 3.02], ["Ce", -0.23, 3.06, 0.23], ["O", 3.89, -1.18, -1.19], ["O", 1.24, -1.18, -3.89]], "+4": [["O", 1.24, 0.67, -1.23], ["O", -1.25, 0.68, 1.23], ["O", -0.97, -1.34, -0.99], ["O", 0.97, -1.34, 0.98], ["O", -1.15, 1.04, -1.17], ["O", 1.15, 1.04, 1.17], ["Ce", 0.0, 2.67, 0.0], ["O", -1.51, -1.92, 1.49], ["O", 1.51, -1.92, -1.49], ["Ce", -0.08, -0.47, 2.88], ["Ce", 0.07, -0.48, -2.88], ["Ce", -2.88, -0.52, 0.06], ["Ce", 2.88, -0.51, -0.05], ["Ce", 0.0, -3.22, -0.01], ["O", 1.4, 3.63, -1.37], ["O", -1.39, 3.64, 1.37]], "+2": [["O", -1.29, -1.29, -1.3], ["O", 1.29, 1.29, 1.3], ["O", -1.3, 1.3, 1.29], ["O", 1.3, -1.3, -1.29], ["O", 1.3, 1.3, -1.3], ["O", -1.3, -1.3, 1.3], ["O", -1.29, 1.3, -1.31], ["O", 1.3, -1.3, 1.31], ["Ce", -2.84, 0.0, -0.01], ["Ce", 0.0, 2.84, 0.0], ["Ce", 0.0, -2.84, 0.0], ["Ce", 2.84, 0.0, 0.01], ["Ce", -0.01, 0.0, 2.85], ["Ce", 0.01, 0.0, -2.85], ["O", -1.37, -1.37, 4.08], ["O", -4.08, -1.37, -1.37]], "+1": [["O", -1.32, -0.96, -1.32], ["O", 1.31, -0.95, 1.34], ["O", -1.3, -1.13, 1.29], ["O", 1.3, -1.15, -1.27], ["O", 1.18, 1.44, -1.17], ["O", -1.22, 1.47, 1.22], ["Ce", 0.0, -2.65, 0.01], ["O", -1.45, 1.71, -1.43], ["O", 1.43, 1.72, 1.46], ["Ce", -0.03, 0.3, -2.82], ["Ce", 2.82, 0.3, 0.05], ["Ce", -2.83, 0.3, -0.03], ["Ce", 0.02, 0.31, 2.83], ["Ce", -0.01, 3.05, 0.02], ["O", -1.36, -3.79, -1.37], ["O", 1.35, -3.79, 1.39]]}}}, "notes": {"on all the methods": ["Charges from +5 to +1 were calculated, in a supercell of 60 atoms whose images lie 10.2 Å apart. There, at one mean-value k-point, away from Γ, VASP relaxed 94 defect structures with PBEsol, and then, with r²SCAN, the best at each charge that the defect held. A relaxation stops, often at its first step in the second functional, once it is predicted to gain under 4 meV more in the first or 8 meV in the second (16 after its first step), and that gain is counted. One that runs out of steps may have up to 50 meV left. The size correction (after Kumagai and Oba) uses a static permittivity of 28. Of the structures in PBEsol, 52 began from random places, at charges of +5, +4, +3, +2 and +1. Where PBEsol left other forms near the best there, the lowest few were relaxed in r²SCAN too. Last, six in PBEsol began from the best structure of a nearby charge. That stage, with its finds carried to nearby charges, lowered the first supercell's own state by 0.23 eV at +4 and 0.89 eV at +1. Since the first supercell's size can decide between close structures, four more of them, at charges of +5, +3 and +2, were relaxed in r²SCAN in a larger one too. No clearly lower state came of that.", "Only its likeliest places and some random ones were calculated, so a lower one may have been missed.", "A guest that takes a host atom's site, and leaves that atom between the others, can count as this defect too, but the search often misses such forms. The values aren't compared with those of the two as separate defects, which may cost less.", "Only the nearest neighbours are listed, so longer bonds may be left out.", "Every value leaves out spin–orbit coupling, which in r²SCAN narrows the host's gap by 0.07 eV (3%).", "The host was relaxed with its symmetry kept. On a coarser k-mesh that both codes took, VASP's gap with the supercell's PAW files differs from our DFT code's in HSE06 by −0.149 eV (−4.1%), and in DD-RSH-CAM by −0.248 eV (−4.8%). The conduction-band bottom is set by our DFT code's gap, so depths below it from VASP's cells would change by as much against VASP's own.", "DD-RSH-CAM's share of exact exchange comes from the electronic permittivity in r²SCAN, and wasn't made self-consistent. Fitted to the screening in the random-phase approximation on r²SCAN's bands, its inverse range is 1.46 Å⁻¹.", "The search can still miss a lower structure. In 91 settled defects of a random sample, twelve further random starting structures at each charge that they held lowered the least energy at some Fermi level by over 0.1 eV in 11, in r²SCAN's first supercell. The median of those falls was 0.4 eV (17% of the gap), and the largest 1.9 eV. Counting unstable charges too, 27 of 424 states fell by over 0.1 eV. This record's values include no such further random structures.", "At a charge of +4, the stage with random starts replaced the search's earlier state, for a gain of under 0.5 eV. That earlier state didn't go on to any larger supercell or hybrid, where it could be the lower. ", "To scale any error here, 0.1 eV is 2.8% of this crystal's gap in HSE06. The tests and other runs of ours that the methods' notes cite mostly used earlier builds of the programs."], "on r²SCAN": ["Aligned by the mean electrostatic potential, HSE06's valence-band top lies 0.56 eV below r²SCAN's, and its conduction-band bottom 0.91 eV above r²SCAN's, whose gap is 2.16 eV with the supercell's settings. Unless it is said below, a deep level stays put while those edges move, so its depth changes by that edge's shift.", "With r²SCAN, VASP also relaxed the states that are stable or nearly so in a larger supercell, of 117 atoms whose images lie 12.8 Å apart, and corrected them likewise. That changed their energies by +0.22 eV at +5, +0.11 eV at +4, +0.09 eV at +3, +0.03 eV at +2 and 0.00 eV at +1. The results include those changes, while the structures and the relaxation that follows a capture are the first cell's. Any other charge takes the change of the nearest one that was repeated. Counting from the valence-band top, the first cell alone gave (+5/+4) at 0.11 eV; (+4/+2) at 0.83 eV; (+2/+1) at 2.71 eV; (+1/0) not settled. A still larger cell might move (+5/+4) by up to as much again, either way.", "The level (+4/+2) takes more than one electron at once, but there the charge +3 lies 0.04 eV higher, so near that a negative U isn't shown. The level (+1/0) isn't given: a further electron may well be held like the one before it, but this method can't show how deeply. It isn't known whether the defect can turn negative.", "At a charge of +2, with three unpaired electrons and 79% of the atoms' spin on one Co, it has 8 O at 2.25 Å. At a charge of +4, with one unpaired electron and 72% of the atoms' spin on one Co, it has 6 O at 1.87 to 1.94 Å, and 2 O atoms have moved 0.7 Å towards it. At a charge of +1, with two unpaired electrons and 69% of the atoms' spin on one Co, it has 6 O at 2.10 to 2.27 Å. At a charge of +5, it has 7 O at 1.90 to 2.02 Å.", "Of that relaxation, 0.23 eV is the correction for the cell's size, mostly for the ions' polarisation beyond it. The motion and its forces are only those within the cell. By the forces that set off that motion, the phonons' mean energy is 37 meV, and so the Huang–Rhys factor is 14. That makes the band 0.33 eV wide at half its height in the cold, and 0.42 eV at 300 K. The two states' parabolas cross 2.2 eV up, which is the classical barrier to capture without light. Any error in HSE06's gap passes into these energies. Stiff modes rule the phonons' mean energy, so the Huang–Rhys factor is a lower bound. This isn't the light of a transition within Co's own d or f shells, which wasn't calculated. In our tests of an earlier version of this method in GaN, emission peaks were 0.15 to 0.9 eV too low, or 4 to 26% of its gap.", "Where Co has a partly filled d or f shell, its levels are less sure, since r²SCAN misplaces such a shell. The spin isn't settled, since in the first supercell, with two unpaired electrons the charge of +5 lies only about 0.06 eV higher than with none. Much of the conduction-band bottom lies on Ce, whose 4f levels r²SCAN misplaces, so the defect's levels are less sure than usual. That near the valence-band top, and at so high a charge, (+5/+4) may not lie in the gap at all, given the error of the correction for the cell's size. At a charge of +5 the correction for the cell's size is 1.9 eV. It takes the charge as a point, and hasn't been tested here at so high a charge, so what rests on that state is less sure than usual.", "These numbers aren't settled, and are only for information. With the Fermi level at the valence-band top, the formation energy came out at 3.10 eV or less at a charge of 0. A bound isn't a run's energy, but that of the next charge with a weakly bound carrier added.", "With the Fermi level less than 1.58 eV above the valence-band top its energy is below zero, so it would form until it had pushed the Fermi level back.", "The size correction reaches 1.9 eV in the first supercell, so the energy at a charge of +5 is less sure. The level (+5/+4) lies inside r²SCAN's own valence band, and would leave the gap if it moved with that edge to HSE06's. HSE06 often makes so wide a gap too narrow, by a few tenths of an eV or, in the widest, by over 2 eV, so levels may lie further from one edge or both than is given, and one just inside the true gap may be missed. The edges' error also passes into the formation energies of charged states, and of those with a shallow or localised carrier.", "The chemical potentials rest on energies at 0 K in r²SCAN, by our DFT code, of the elements, the host and any competing phases, each relaxed within its symmetry and searched for lower magnetic states in small cells. Those phases were picked from lists of known and predicted crystals by earlier calculations and learned potentials' estimates, so one may have been missed. Unmeasured cells that seem to be only the host with a little of the guest weren't counted."], "on HSE06": ["Our DFT code then relaxed the perfect cell and ten of the defect's structures in HSE06, on the same lattice. The perfect cell's atoms hardly moved. The valence-band top is the perfect cell's highest level, moved by HSE06's step from its k-point to the true top, and the gap of 3.6 eV is HSE06's by our DFT code.", "At each structure's end our DFT code searched for a lower electronic state, with the net spin free. The atoms were held in that search, so it can miss a state that is lower only once they have moved. For the states that count it found none more than 0.03 eV lower.", "At a charge of +5 the defect was also relaxed from the structure and spin that it has in DD-RSH-CAM, which gave no clearly lower state that it holds tightly. At a charge of +4 the defect was also relaxed from the structure and spin that it has in DD-RSH-CAM, which gave no clearly lower state that it holds tightly.", "With r²SCAN, VASP also relaxed the states that are stable or nearly so in a larger supercell, of 117 atoms whose images lie 12.8 Å apart, and corrected them likewise. That changed their energies by +0.22 eV at +5, +0.11 eV at +4, +0.09 eV at +3, +0.03 eV at +2 and 0.00 eV at +1. HSE06 wasn't run in that cell, and its energies at those charges are given the same changes. A still larger cell might move a level by up to as much again, either way. Any other charge takes the change of the nearest one that was repeated.", "As the Fermi level rises through the gap, the defect's charge goes from +4 to +2, then +1, then 0. (+4/+2) lies 0.71 eV above the valence-band top and 2.92 eV below the conduction-band bottom. It takes more than one electron at once, but there the charge +3 lies 0.09 eV higher, so near that a negative U isn't shown. (+2/+1) lies 3.19 eV above the valence-band top and 0.44 eV below the conduction-band bottom. (+1/0) isn't settled: at a charge of 0, a further electron may well be held like the one before it, but this method can't show by how much. It isn't known whether the defect can turn negative.", "At a charge of +4, with one unpaired electron and 76% of the atoms' spin on one Co, it has 6 O at 1.85 to 1.93 Å, and 2 O atoms have moved 0.7 Å towards it. At a charge of +2, with three unpaired electrons and 84% of the atoms' spin on one Co, it has 8 O at 2.26 Å.", "The defect's own relaxation in HSE06 gained 0.14 eV at +5, 0.11 eV at +4, 0.09 eV at +3, 0.02 eV at +2 and 0.11 eV at +1.", "The following capture's numbers are only for information, and aren't settled, since one of its two states isn't counted as stable. At a charge of +4 the defect can capture an electron from the conduction-band bottom, which frees 2.83 eV. The atoms then move, by 7.3 amu^½ Å in mass-weighted distance, and give 1.08 eV to phonons, so the emission peaks at 1.75 eV. Of that relaxation, 0.09 eV is the correction for the cell's size, mostly for the ions' polarisation beyond it. The motion and its forces are only those within the cell. By the forces that set off that motion, the phonons' mean energy is 59 meV, and so the Huang–Rhys factor is 18. That makes the band 0.60 eV wide at half its height in the cold, and 0.66 eV at 300 K. The two states' parabolas cross 0.70 eV up, which is the classical barrier to capture without light. Any error in HSE06's gap passes into these energies. The two charges' structures weren't found in matching places and orientations, and copies that are alike in the crystal can differ in energy in this supercell at its one k-point. So the final state was relaxed again from its copy nearest the initial structure, and ended 0.07 eV higher. The forces lead towards that copy, so the relaxation and distance above are to it. This capture is at the level (+4/+3), 0.80 eV above the valence-band top and 2.83 eV below the conduction-band bottom. That isn't among the levels above, since the state at a charge of +3 misses being stable by 0.09 eV where it comes nearest. In that state, with two unpaired electrons and 80% of the atoms' spin on one Co, it has 4 O at 1.93 Å.", "Where Co has a partly filled d or f shell, its levels are less sure, since its starting structures and spins come from semilocal functionals, and a hybrid too can misplace such a shell. Much of the conduction-band bottom lies on Ce, whose 4f levels r²SCAN misplaces, so the defect's levels are less sure than usual.", "HSE06 often makes so wide a gap too narrow, by a few tenths of an eV or, in the widest, by over 2 eV, so levels may lie further from one edge or both than is given, and one just inside the true gap may be missed."], "on DD-RSH-CAM": ["Our DFT code then relaxed the perfect cell and ten of the defect's structures in DD-RSH-CAM, on the same lattice. The perfect cell's atoms hardly moved. The valence-band top is the perfect cell's highest level, moved by DD-RSH-CAM's step from its k-point to the true top, and the gap of 5.1 eV is DD-RSH-CAM's by our DFT code. DD-RSH-CAM's share of exact exchange falls from 100% at short range to 15% at long range, which is the inverse of the crystal's electronic permittivity, and is half way between at 0.3 Å. Where a band edge is made of f levels, DD-RSH-CAM's gap can be far too wide. In our tests of CeO₂ and ThO₂, whose f shells are empty, it is 5.0 and 7.3 eV, where HSE06 gives 3.6 and 6.1.", "At each structure's end our DFT code searched for a lower electronic state, with the net spin free. The atoms were held in that search, so it can miss a state that is lower only once they have moved. At a charge of +5 the state that counts is that search's, with six unpaired electrons, and lies 0.11 eV below the state with four unpaired electrons from which the search began, which is part of its gain on relaxing. At a charge of +4 the state that counts is that search's, with five unpaired electrons, and lies 0.05 eV below the state with one unpaired electron from which the search began, which is part of its gain on relaxing.", "At a charge of +5 the defect was also relaxed from the structure and spin that it has in HSE06, which gave no clearly lower state that it holds tightly. At a charge of +4 the defect was also relaxed from the structure and spin that it has in HSE06, which gave no clearly lower state that it holds tightly.", "With r²SCAN, VASP also relaxed the states that are stable or nearly so in a larger supercell, of 117 atoms whose images lie 12.8 Å apart, and corrected them likewise. That changed their energies by +0.22 eV at +5, +0.11 eV at +4, +0.09 eV at +3, +0.03 eV at +2 and 0.00 eV at +1. DD-RSH-CAM wasn't run in that cell, and its energies at those charges are given the same changes. A still larger cell might move a level by up to as much again, either way. Any other charge takes the change of the nearest one that was repeated.", "As the Fermi level rises through the gap, the defect's charge goes from +5 to +4, then +2, then +1, then 0. (+5/+4) lies 0.61 eV above the valence-band top and 4.52 eV below the conduction-band bottom. (+4/+2) lies 0.89 eV above the valence-band top and 4.25 eV below the conduction-band bottom. It takes more than one electron at once (negative U), and there the charge +3 lies 0.38 eV higher. (+2/+1) lies 4.31 eV above the valence-band top and 0.83 eV below the conduction-band bottom. (+1/0) isn't settled: at a charge of 0, a further electron may well be held like the one before it, but this method can't show by how much. It isn't known whether the defect can turn negative.", "That puts (+5/+4) 3.62 eV, (+4/+2) 2.84 eV and (+2/+1) 0.95 eV below HSE06's conduction-band bottom.", "At a charge of +4, with five unpaired electrons and 53% of the atoms' spin on one Co, it has 8 O at 2.04 to 2.45 Å. At a charge of +2, with three unpaired electrons and 89% of the atoms' spin on one Co, it has 8 O at 2.26 Å. At a charge of +5, with six unpaired electrons and 54% of the atoms' spin on one Co, it has 5 O at 1.89 to 2.13 Å, and one O atom has moved 0.8 Å towards it. At a charge of +1, with two unpaired electrons and 88% of the atoms' spin on one Co, it has 8 O at 2.20 to 2.66 Å and 1 Ce at 2.67 Å.", "The defect's own relaxation in DD-RSH-CAM gained 1.64 eV at +5, 0.91 eV at +4, 0.11 eV at +3, 0.04 eV at +2 and 0.26 eV at +1.", "At a charge of +1 the defect can capture a hole from the valence-band top, which frees 4.31 eV. The atoms then move, by 4.0 amu^½ Å in mass-weighted distance, and give 0.83 eV to phonons, so the emission peaks at 3.48 eV. Of that relaxation, 0.30 eV is the correction for the cell's size, mostly for the ions' polarisation beyond it. The motion and its forces are only those within the cell. By the forces that set off that motion, the phonons' mean energy is 60 meV, and so the Huang–Rhys factor is 14. That makes the band 0.52 eV wide at half its height in the cold, and 0.58 eV at 300 K. The two states' parabolas cross 3.7 eV up, which is the classical barrier to capture without light. Any error in DD-RSH-CAM's gap passes into these energies. Stiff modes rule the phonons' mean energy, so the Huang–Rhys factor is a lower bound. This isn't the light of a transition within Co's own d or f shells, which wasn't calculated. This hybrid's light, as it's calculated here, wasn't checked against measurement.", "Where Co has a partly filled d or f shell, its levels are less sure, since its starting structures and spins come from semilocal functionals, and a hybrid too can misplace such a shell. Much of the conduction-band bottom lies on Ce, whose 4f levels r²SCAN misplaces, so the defect's levels are less sure than usual. At a charge of +5 the correction for the cell's size is 1.4 eV. It takes the charge as a point, and hasn't been tested here at so high a charge, so what rests on that state is less sure than usual.", "The search can miss holes that are trapped on separate anions, and the hybrid was given a further start for them only where its notes say so, on one choice of atoms. So a state with several holes may lie lower than any here, by some tenths of an eV or more, which would move or add levels on the valence band's side.", "No charge more positive than +5 was calculated, though it may reach one, so a level may be missing, and the formation energy too high."]}, "run_times": ["HSE06 single point, with a search for lower states, in our DFT code, 2 runs (60 to 61 atoms): 368 to 4,112 s each on 8 vCPUs (AMD EPYC, Intel Xeon).", "HSE06 relaxation, with a search for lower states, in our DFT code, 12 runs (60 to 61 atoms): 157 to 7,056 s each on 8 vCPUs (AMD EPYC, Intel Xeon).", "HSE06 band edges of the host in our DFT code (3 atoms): 9 s on 16 vCPUs (AMD EPYC).", "DD-RSH-CAM single point, with a search for lower states, in our DFT code, 2 runs (60 to 61 atoms): 804 to 1,379 s each on 8 vCPUs (AMD EPYC, Intel Xeon).", "DD-RSH-CAM relaxation, with a search for lower states, in our DFT code, 13 runs (60 to 61 atoms): 226 to 25,957 s each on 8 vCPUs (AMD EPYC, Intel Xeon).", "DD-RSH-CAM band edges of the host in our DFT code (3 atoms): 10 s on 16 vCPUs (AMD EPYC).", "HSE06 single point of a reference in our DFT code (2 atoms): 372 s on 8 vCPUs (AMD EPYC).", "r²SCAN single point, with a search for lower states, in our DFT code, 5 runs (60 to 61 atoms): 41 to 170 s each on 8 vCPUs (AMD EPYC, Intel Xeon).", "r²SCAN single point of a reference in our DFT code (2 atoms): 17 s on 8 vCPUs (AMD EPYC).", "G₀W₀ of the host in our DFT code (3 atoms): 9 s on 16 vCPUs (AMD EPYC).", "G₀W₀ of a doped supercell in our DFT code (61 atoms): 54 s on 16 vCPUs (AMD EPYC)."]}